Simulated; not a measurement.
{"layers_of": "CH3C", "formula": "C2H3", "series": "Only the coverage changes.", "face": "NiSi(111)", "about": "Part of a network of reactions for the thermal atomic layer deposition of NiSi on itself. The slab was cut from the crystal at rev-vdW-DF2's lattice (a = 5.156, b = 3.364, c = 5.600 Å), and is 8.2 Å thick, with its lowest 57% of atoms held and Ni and Si outermost. In rev-vdW-DF2 it had the lowest surface energy, by only 1 to 3%, of 39 endings of 9 low-index faces that aren't polar, each in its smallest cell, at chemical potentials midway between those of the film's equilibria with its two neighbouring solids. In rev-vdW-DF2's tests of this slab with Cl, CO and an adatom, a finer k-mesh than the energies' moved an energy of adsorption by up to 0.01 eV (0.8%), a wider cell (where the site was the same) by 0.009 eV (0.7%), and more held layers by 0.03 eV (2.3%), where the percentages are of those energies' mean size.", "method": "Plane-wave PAW DFT in our DFT code. rev-vdW-DF2 made the structures and vibrations, from starts that learned potentials proposed, and r²SCAN+rVV10, optB88-vdW and RPBE are single points on those structures. optB88-vdW is close kin to rev-vdW-DF2, so their agreement shows little. RPBE has no dispersion, so it binds large fragments too weakly, to the slab and to each other. A star marks what is adsorbed. Energies are electronic, with no zero-point energy unless they say so. PET-MAD ran with D3 dispersion. The slab is Ni42Si48, with its lowest 51 atoms held, in a cell of 1.16 nm² by 25 Å, with a dipole correction. Its k-mesh is 2×2 shifted for structures and 3×3 shifted for energies, which are extrapolated from a Gaussian smearing of 0.2 eV. Each energy had a search for lower electronic states. rev-vdW-DF2's also tested for a magnet, and the other methods have spin only where it found one. Each layer is the lowest that was found with every copy whole and touching the slab, and with no atom of the slab over about 1.8 Å from its site. It has to repeat with the cell, so an order that doesn't fit is missed. Copies may not come within bonding distance, of about 1.25 single bonds, except by metal, Si or B atoms, or as bare P. Nothing here tests a layer against breaking up, or against a compound of the film.", "known_errors": ["Against 9 binding energies of H, O and small molecules on Ru, Rh and Ir, derived from measurements, the mean absolute error was 0.33 eV (29% of the mean size) in rev-vdW-DF2, 0.49 (43%) in r²SCAN+rVV10, 0.33 (29%) in optB88-vdW and 0.29 (25%) in RPBE. In rev-vdW-DF2, all of them were too strong. RPBE's error is mostly that of NH₃ and two alkanes, which it binds too weakly or not at all. In rev-vdW-DF2, 7 differences between them of over 0.2 eV (0.61 on average) were 25% off, and 100% had the right sign. So rev-vdW-DF2 missed our pass mark (0.2 eV and 25%, with differences under 50% off and 85% right in sign). Trends between faces are barely tested. No measured case had a halogen, a precursor or a large ligand, or was on Mo or a compound.", "Against the 7 densest layers seen in vacuum on Ru and Rh, the mean absolute error was 0.10 of a layer (17% of the mean size) in rev-vdW-DF2, 0.14 (23%) in r²SCAN+rVV10, 0.10 (17%) in optB88-vdW and 0.08 (14%) in RPBE. Ours end where one more molecule binds by under 30 kT, partly at assumed temperatures, and Cl's and Br's were 56% and 31% too dense in rev-vdW-DF2, though slow sticking may limit the measured ones. Against 2 measured falls of binding with coverage on Ru, the mean absolute error was 0.18 eV (41% of the mean size) in rev-vdW-DF2, 0.15 (34%) in r²SCAN+rVV10, 0.18 (40%) in optB88-vdW and 0.07 (16%) in RPBE. So rev-vdW-DF2 met our pass mark (20% in the layers, and 0.2 eV and 50% in the falls). No measured case was of a large ligand, or on Mo or a compound.", "For 42 random fragments and faces, a search twice as long from another seed differed by 0.010 eV a copy on average over 216 counts (4% of their mean change with coverage), and 0.24 at worst, where no atom of the slab had moved by over 0.8 Å. Where one had, it was 0.037 eV a copy on average over 69 counts (11% of their mean change with coverage), and 0.23 at worst.", "In 54 random cases with no spin in the narrower cells, VASP's r²SCAN+rVV10 gave the changes in a copy's mean energy with coverage within 0.011 eV of this program's on average (2.4% of their mean size), and 0.05 eV at worst."], "search": "At each count the learned potential PET-MAD began 64 to 96 relaxations, of ordered and random arrangements and of changes to the lowest. Another learned potential also ranked the lowest, with short anneals. DFT relaxed up to 4 of each count, and a lower one may exist.", "reaction": "2 CH4(g) → CH3C* + 2.5 H2(g)", "how_to_read": "A further copy's energy is the mean for those added since the row before. Structures have z from the clean slab's highest atom, and leave out H. Distances between copies leave out H. Only the last listed copy vibrates, with everything else still, and it needn't be a typical one.", "clean_face_in_rev-vdW-DF2": {"sides_Å": [[12.21, 0.0], [-3.64, 9.48]], "repeats_of_its_smallest_cell": 3, "work_function_eV": 4.92, "highest_atoms_Å": "Ni -0.80 9.46 -1.69; Ni 4.48 6.30 -1.69; Ni 9.76 3.14 -1.69; Ni 3.29 2.61 -1.37; Ni 4.93 8.94 -1.37; Ni -2.00 5.78 -1.37; Si 1.27 3.45 -0.60; Si 6.56 0.29 -0.60; Si 8.20 6.61 -0.60; Ni 5.72 2.53 -0.51; Ni 7.36 8.85 -0.51; Ni 0.44 5.69 -0.52; Si 0.93 0.04 -0.30; Si 2.57 6.36 -0.30; Si 7.86 3.20 -0.30; Si 4.21 4.40 -0.20; Si 9.50 1.24 -0.20; Si -1.07 7.57 -0.20; Ni 1.14 8.19 -0.25; Ni 6.43 5.03 -0.25; Ni -0.50 1.86 -0.25; Si 4.20 0.91 0.00; Si 5.84 7.23 0.00; Si -1.08 4.07 0.00"}, "layers": [{"copies": 1, "per_nm²": 0.9, "each_further_copy_eV": {"rev-vdW-DF2": 1.54, "r²SCAN+rVV10": 1.65, "optB88-vdW": 1.54, "RPBE": 2.2, "range": "0.66 eV, 38% of their mean size (0.11 eV without RPBE)", "signs": "agree"}, "in_rev-vdW-DF2": {"copies_by_their_bonds": {"C to 3 Si": 1}, "bonds_to_the_slab_Å": {"C–Si": "1.98 to 2.00"}, "mean_bader_charge_e": -1.61, "work_function_eV": 4.7, "largest_move_of_a_slab_atom_Å": 0.23, "the_last_copy's_wavenumbers_cm-1": "149 156 177 332 393 411 1001 1014 1019 1354 1425 1429 2912 2970 2994", "structure_Å": "C 4.06 11.12 0.53; C 3.96 11.04 2.05"}}, {"copies": 4, "per_nm²": 3.5, "each_further_copy_eV": {"rev-vdW-DF2": 1.73, "r²SCAN+rVV10": 1.85, "optB88-vdW": 1.71, "RPBE": 2.45, "range": "0.74 eV, 38% of their mean size (0.14 eV without RPBE)", "signs": "agree"}, "mean_of_all_copies_eV": {"rev-vdW-DF2": 1.68, "r²SCAN+rVV10": 1.8, "optB88-vdW": 1.67, "RPBE": 2.39}, "in_rev-vdW-DF2": {"copies_by_their_bonds": {"C to 3 Si": 2, "C to 1 Ni and 3 Si": 1, "C to 1 Ni and 2 Si": 1}, "bonds_to_the_slab_Å": {"C–Ni": "2.01 to 2.28", "C–Si": "1.88 to 2.04"}, "to_the_nearest_other_copy_Å": "3.33 to 5.66", "mean_bader_charge_e": -1.61, "work_function_eV": 4.16, "largest_move_of_a_slab_atom_Å": 0.39, "the_last_copy_is_bonded": "C to 3 Si", "the_last_copy's_wavenumbers_cm-1": "151 177 231 330 409 482 1005 1019 1023 1350 1429 1433 2918 2977 2996", "structure_Å": "C 3.94 11.11 0.53; C 3.82 11.02 2.05; C 1.02 1.95 0.68; C 1.04 1.94 2.20; C -2.88 8.05 0.54; C -2.97 7.85 2.06; C 2.60 4.88 0.63; C 2.61 4.97 2.15"}}, {"copies": 6, "per_nm²": 5.2, "each_further_copy_eV": {"rev-vdW-DF2": 1.76, "r²SCAN+rVV10": 1.81, "optB88-vdW": 1.74, "RPBE": 2.62, "range": "0.88 eV, 44% of their mean size (0.07 eV without RPBE)", "signs": "agree"}, "mean_of_all_copies_eV": {"rev-vdW-DF2": 1.71, "r²SCAN+rVV10": 1.81, "optB88-vdW": 1.69, "RPBE": 2.47}, "in_rev-vdW-DF2": {"copies_by_their_bonds": {"C to 1 Ni and 2 Si": 3, "C to 1 Ni and 3 Si": 3}, "bonds_to_the_slab_Å": {"C–Ni": "2.01 to 2.33", "C–Si": "1.88 to 2.01"}, "to_the_nearest_other_copy_Å": "3.32", "mean_bader_charge_e": -1.61, "work_function_eV": 3.9, "largest_move_of_a_slab_atom_Å": 0.34, "the_last_copy_is_bonded": "C to 1 Ni and 2 Si", "the_last_copy's_wavenumbers_cm-1": "148 234 307 364 411 624 986 1032 1042 1345 1421 1435 2889 2970 2994", "structure_Å": "C 1.02 1.92 0.68; C 0.93 1.95 2.20; C -2.83 8.09 0.60; C -2.75 8.03 2.14; C 7.94 5.08 0.68; C 7.85 5.11 2.20; C 7.74 1.77 0.60; C 7.82 1.71 2.14; C 2.46 4.93 0.60; C 2.53 4.87 2.14; C 2.66 8.25 0.68; C 2.57 8.27 2.20"}}, {"copies": 8, "per_nm²": 6.9, "mean_of_all_copies_eV": {"rev-vdW-DF2": 1.84, "r²SCAN+rVV10": 1.96, "optB88-vdW": 1.81, "RPBE": 2.58}, "in_rev-vdW-DF2": {"copies_by_their_bonds": {"C to 1 Ni and 2 Si": 3, "C to 1 Ni and 3 Si": 2, "C to 3 Si": 2, "C to 2 Ni and 2 Si": 1}, "bonds_to_the_slab_Å": {"C–Ni": "1.98 to 2.33", "C–Si": "1.82 to 2.02"}, "to_the_nearest_other_copy_Å": "2.97 to 3.36", "mean_bader_charge_e": -1.63, "work_function_eV": 3.8, "largest_move_of_a_slab_atom_Å": 1.4, "the_last_copy_is_bonded": "C to 2 Ni and 2 Si", "the_last_copy's_wavenumbers_cm-1": "143 188 236 324 401 513 995 1011 1054 1345 1421 1430 2912 2969 2984", "structure_Å": "C 2.24 4.87 0.61; C 2.20 4.85 2.15; C 7.21 6.32 0.74; C 6.72 6.57 2.16; C 8.07 1.58 0.70; C 8.26 1.27 2.19; C 9.51 4.52 1.26; C 9.58 4.34 2.78; C 1.10 1.69 0.81; C 0.84 1.74 2.31; C 2.70 8.17 0.74; C 2.58 8.15 2.26; C -2.15 7.83 0.93; C -1.73 8.05 2.39; C 5.03 3.10 0.84; C 5.36 3.22 2.32"}}, {"copies": 10, "per_nm²": 8.6, "mean_of_all_copies_eV": {"rev-vdW-DF2": 2.05, "r²SCAN+rVV10": 2.19, "optB88-vdW": 2.0, "RPBE": 2.87}, "in_rev-vdW-DF2": {"copies_by_their_bonds": {"C to 3 Si": 5, "C to 2 Ni and 2 Si": 3, "C to 1 Ni and 3 Si": 1, "C to 2 Ni and 1 Si": 1}, "bonds_to_the_slab_Å": {"C–Ni": "1.90 to 2.32", "C–Si": "1.83 to 2.06"}, "to_the_nearest_other_copy_Å": "2.83 to 3.11", "mean_bader_charge_e": -1.65, "work_function_eV": 3.69, "largest_move_of_a_slab_atom_Å": 1.18, "the_last_copy_is_bonded": "C to 2 Ni and 1 Si", "the_last_copy's_wavenumbers_cm-1": "230 265 313 368 457 567 938 990 1064 1327 1405 1422 2909 2959 2994", "structure_Å": "C 5.43 0.47 0.75; C 5.41 0.59 2.29; C 3.20 4.56 0.86; C 3.87 4.46 2.24; C 9.32 4.65 1.11; C 9.20 4.56 2.64; C 7.19 6.98 0.70; C 7.08 6.92 2.25; C 2.44 1.45 1.21; C 2.36 1.46 2.74; C 7.99 1.67 0.68; C 8.28 1.66 2.18; C 3.93 7.70 1.03; C 3.71 7.59 2.55; C 0.24 3.65 0.72; C 0.28 3.98 2.24; C -1.99 7.73 0.99; C -1.39 7.56 2.39; C 11.82 0.46 1.08; C 11.47 0.45 2.54"}}, {"copies": 11, "per_nm²": 9.5, "mean_of_all_copies_eV": {"rev-vdW-DF2": 2.17, "r²SCAN+rVV10": 2.3, "optB88-vdW": 2.12, "RPBE": 3.02}, "in_rev-vdW-DF2": {"copies_by_their_bonds": {"C to 3 Si": 6, "C to 2 Ni and 2 Si": 4, "C to 2 Ni and 1 Si": 1}, "bonds_to_the_slab_Å": {"C–Ni": "1.89 to 2.30", "C–Si": "1.85 to 2.07"}, "to_the_nearest_other_copy_Å": "2.96 to 3.20", "mean_bader_charge_e": -1.63, "work_function_eV": 3.69, "largest_move_of_a_slab_atom_Å": 1.25, "the_last_copy_is_bonded": "C to 2 Ni and 2 Si", "the_last_copy's_wavenumbers_cm-1": "192 279 297 317 391 676 948 975 1021 1335 1434 1443 2950 3013 3058", "structure_Å": "C 9.29 4.55 1.10; C 9.16 4.52 2.64; C 12.02 0.44 0.99; C 11.94 0.42 2.50; C 2.60 1.43 1.25; C 2.67 1.37 2.78; C -1.85 7.63 1.02; C -1.21 7.40 2.39; C 8.36 1.47 0.85; C 8.96 1.35 2.25; C 4.09 7.72 1.10; C 4.04 7.63 2.63; C 6.20 3.63 0.70; C 5.99 3.38 2.19; C 7.32 7.07 0.70; C 7.24 7.06 2.25; C 5.51 0.27 0.66; C 5.55 0.26 2.21; C 3.13 4.61 0.87; C 3.20 4.76 2.40; C 0.24 3.57 0.70; C 0.22 3.82 2.23"}}, {"copies": 12, "per_nm²": 10.4, "mean_of_all_copies_eV": {"rev-vdW-DF2": 2.31, "r²SCAN+rVV10": 2.44, "optB88-vdW": 2.27, "RPBE": 3.2}, "in_rev-vdW-DF2": {"copies_by_their_bonds": {"C to 3 Si": 6, "C to 2 Ni and 2 Si": 5, "C to 2 Ni and 1 Si": 1}, "bonds_to_the_slab_Å": {"C–Ni": "1.89 to 2.20", "C–Si": "1.84 to 2.07"}, "to_the_nearest_other_copy_Å": "2.93 to 3.13", "mean_bader_charge_e": -1.61, "work_function_eV": 3.62, "largest_move_of_a_slab_atom_Å": 1.28, "the_last_copy_is_bonded": "C to 2 Ni and 2 Si", "the_last_copy's_wavenumbers_cm-1": "280 319 358 383 465 572 962 998 1027 1341 1438 1448 2986 3033 3095", "structure_Å": "C 2.55 1.49 1.33; C 2.55 1.45 2.86; C 4.21 7.77 1.21; C 4.31 7.84 2.75; C 1.29 6.93 0.50; C 1.22 6.99 2.03; C 8.47 1.50 0.90; C 9.06 1.42 2.30; C -1.79 7.64 0.96; C -1.68 7.43 2.48; C 3.29 4.60 0.97; C 3.53 4.72 2.48; C 9.39 4.55 1.13; C 9.37 4.40 2.67; C 12.05 0.42 0.99; C 11.91 0.34 2.48; C 7.37 6.99 0.69; C 7.21 6.78 2.21; C 0.28 3.55 0.72; C 0.25 3.78 2.25; C 6.35 3.62 0.60; C 6.24 3.50 2.11; C 5.62 0.58 0.93; C 5.60 0.66 2.45"}}, {"copies": 13, "per_nm²": 11.2, "mean_of_all_copies_eV": {"rev-vdW-DF2": 2.72, "r²SCAN+rVV10": 2.84, "optB88-vdW": 2.7, "RPBE": 3.66}, "in_rev-vdW-DF2": {"copies_by_their_bonds": {"C to 1 Ni and 2 Si": 3, "C to 2 Ni and 1 Si": 3, "C to 3 Si": 2, "C to 2 Ni and 2 Si": 2, "C to 1 Ni and 3 Si": 2, "C to 2 Si": 1}, "bonds_to_the_slab_Å": {"C–Ni": "1.90 to 2.25", "C–Si": "1.80 to 2.00"}, "to_the_nearest_other_copy_Å": "2.57 to 3.03", "mean_bader_charge_e": -1.49, "work_function_eV": 3.58, "moment_of_the_cell_μB": 0.81, "largest_move_of_a_slab_atom_Å": 1.34, "the_last_copy_is_bonded": "C to 2 Ni and 2 Si", "the_last_copy's_wavenumbers_cm-1": "312 336 350 415 531 673 973 1017 1063 1338 1445 1471 3050 3112 3163", "structure_Å": "C 7.14 6.34 0.64; C 7.05 6.71 2.10; C 9.19 4.37 1.16; C 9.18 4.20 2.68; C 0.01 3.98 0.72; C 0.03 4.31 2.20; C 10.68 0.78 0.93; C 10.60 0.54 2.41; C 4.63 1.04 1.26; C 4.87 0.86 2.74; C 5.58 3.85 1.16; C 5.72 3.99 2.64; C 3.21 5.95 1.43; C 3.26 6.13 2.93; C 3.84 8.16 -0.13; C 4.59 8.11 1.17; C 2.89 3.35 0.36; C 2.73 3.24 1.91; C 7.75 1.66 0.54; C 7.75 1.50 2.05; C -2.29 7.50 1.01; C -2.10 7.48 2.53; C 1.34 1.02 1.20; C 1.24 1.01 2.73; C 0.79 7.49 0.64; C 0.81 7.51 2.15"}}], "denser_layers": "The search stopped once further copies bound over 3.5 eV more weakly than a lone one on PET-MAD. Beyond 12 in the cell further copies bind over 3.5 eV more weakly than a lone one in rev-vdW-DF2, so those rows are forced packings. A real layer may saturate well before that, or take up more by rebuilding the face further.", "lower_structures": ["In rev-vdW-DF2, with 13 in the cell, a start in which two copies came within bonding distance ended 1.23 eV a cell lower, so that layer is at best metastable."], "whether_the_methods_agree_on_further_copies": {"margin_eV": 0.05, "on_each_member's_sign": {"agree": 3, "disagree": 0}, "on_each_pair's_order": {"agree": 2, "disagree": 0, "too_close_to_tell": 1}}, "doubts": ["Some of these results are doubtful; see the notes after them."], "notes_on_the_results": {"doubts": ["With 8, 10, 11, 12, 13 in the cell, atoms of the slab move by up to 1.4 Å, which the listed structures don't show. So those energies include a lifting of atoms or a rebuilding of the face, which wasn't searched for itself. They can lie several eV a cell above the lowest, so no further copy's energy is listed between such a row and the next."]}, "run_times": ["a search for a fragment's layers with the learned potential PET-MAD (170 atoms): 3,491 s on 16 vCPUs (AMD EPYC).", "anneals by molecular dynamics, and relaxations with a learned potential, and not DFT, 8 runs (95 to 155 atoms): 88 to 150 s each on one shared H100.", "relaxations with a learned potential, and not DFT, 8 runs (95 to 155 atoms): 1 to 3 s each on one shared H100.", "rev-vdW-DF2 relaxation of a slab in our DFT code, 33 runs (90 to 155 atoms): 40 to 550 s each on 16 vCPUs (AMD EPYC).", "rev-vdW-DF2 single point on a slab in our DFT code, with a search for lower electronic states, 10 runs (90 to 155 atoms): 27 to 590 s each on 16 vCPUs (AMD EPYC).", "r²SCAN+rVV10 single point on a slab in our DFT code, with a search for lower electronic states, 8 runs (90 to 150 atoms): 126 to 242 s each on 16 vCPUs (AMD EPYC).", "optB88-vdW single point on a slab in our DFT code, with a search for lower electronic states, 8 runs (90 to 150 atoms): 44 to 96 s each on 16 vCPUs (AMD EPYC).", "RPBE single point on a slab in our DFT code, with a search for lower electronic states, 8 runs (90 to 150 atoms): 29 to 66 s each on 16 vCPUs (AMD EPYC).", "rev-vdW-DF2 force constants of an adsorbate by finite differences in our DFT code, 8 runs (95 to 155 atoms): 554 to 1,163 s each on 16 vCPUs (AMD EPYC).", "rev-vdW-DF2 single point on a slab in our DFT code, with a search for lower electronic states (155 atoms): 253 s on 32 vCPUs (AMD EPYC).", "r²SCAN+rVV10 single point on a slab in our DFT code, with a search for lower electronic states (155 atoms): 482 s on 32 vCPUs (AMD EPYC).", "optB88-vdW single point on a slab in our DFT code, with a search for lower electronic states (155 atoms): 240 s on 32 vCPUs (AMD EPYC).", "RPBE single point on a slab in our DFT code, with a search for lower electronic states (155 atoms): 220 s on 32 vCPUs (AMD EPYC)."]}